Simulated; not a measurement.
{"formula": "HgH2SCl2", "space_group": "Cmc2_1", "property": "band gap", "method": {"name": "HSE06, without phonons or spin–orbit coupling, but for the values that name the coupling", "program": "dft", "known_error": "In our tests on 150 semiconductors to which it gave 1 to 4 eV, HSE06 missed the measured gap by 0.3 eV on average, and was up to about 1 eV too narrow in ionic ones."}, "notes": ["The change that spin–orbit coupling makes to the gap is from HSE06 made self-consistent with it.", "Coordinates of k are in the reciprocal axes of the conventional cell."], "values": {"band_gap_eV": 3.58, "gap_type": "indirect", "valence_top_at": "zone-boundary point k = (1, 0, 0)", "conduction_bottom_at": "Γ", "least_direct_gap_eV": 3.82, "least_direct_gap_at": "Γ", "band_gap_with_spin_orbit_eV": 3.57, "least_direct_gap_with_spin_orbit_eV": 3.78}, "structure": {"cell": {"a": 10.052, "b": 7.143, "c": 6.286}, "sites": [["Hg", "4a", 0, 0.1508, 0], ["H", "8b", 0.098, 0.298, 0.4187], ["S", "4a", 0, 0.3801, 0.3014], ["Cl", "8b", 0.171, 0.1133, 0.7004]], "relaxed_in": "r²SCAN+rVV10", "starting_structure": "a calculated one from the Alexandria database"}, "ground_state": {"method": "r²SCAN+rVV10", "program": "dft", "energy_above_hull_meV_per_atom": 28, "band_gap_eV": 2.77, "band_gap_with_spin_orbit_eV": 2.76, "magnetic_order": "none"}, "run_times": {"this_property": ["HSE06 single point with band energies, 2 runs (12 atoms): 12 s (3×3×3 k-mesh, bands at 1 k-point) and 29 s (48 k-points, bands at 4 k-points) on 16 vCPUs (Intel Xeon).", "HSE06+SOC single point with band energies (12 atoms, 3×3×3 k-mesh, bands at 1 k-point): 1.9 min on 16 vCPUs (Intel Xeon).", "Together these used 41 vCPU-minutes."]}}